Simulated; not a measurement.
{"material": "amorphous Ge₃₁S₃₆Se₃₃", "nominal_atomic_percent": {"Ge": 31.0, "S": 36.0, "Se": 33.0}, "how_its_cells_were_made": "A learned potential (a NEP) cooled 6 melts of about 100 atoms (starting temperature 1200 K) at 0.7 K/ps, under 0.3 GPa, and another, PET-MAD, annealed them. VASP, in r²SCAN+rVV10 without spin, then relaxed each glass's atoms and volume at 0 K. The melts were cooled under a load, which was chosen to bring six trial glasses near their measured densities. So fast a quench leaves more disorder than a real glass has, and the composition may really crystallise or unmix.", "cell": "Number 6 of 6. One cell's values scatter about the glass's.", "atoms_in_the_cell": {"Ge": 31, "S": 36, "Se": 33}, "structure": {"method": "A learned potential's quench, last relaxed in r²SCAN+rVV10 by our DFT code.", "cubic_cell_side_angstrom": 14.285, "positions_angstrom": {"Ge": [[2.52, 9.75, 13.9], [5.28, 7.67, 7.69], [8.99, 9.5, 14.26], [5.81, 10.3, 1.0], [12.48, 8.5, 7.34], [8.07, 6.18, 9.53], [10.61, 6.7, 10.89], [8.5, 10.01, 3.29], [11.76, 10.49, 4.51], [12.13, 2.68, 5.37], [7.49, 0.27, 10.73], [6.83, 3.75, 0.33], [11.63, 14.2, 4.76], [6.39, 3.67, 3.73], [4.76, 6.18, 5.8], [13.74, 1.06, 13.23], [0.29, 12.14, 0.02], [2.88, 11.68, 8.13], [0.54, 2.15, 9.83], [10.73, 7.6, 2.26], [10.97, 0.38, 10.79], [8.76, 1.78, 5.87], [6.8, 3.51, 11.3], [2.79, 8.83, 10.4], [2.03, 0.1, 7.09], [13.32, 4.0, 11.63], [2.22, 6.05, 4.11], [13.91, 12.07, 11.0], [12.97, 6.08, 4.57], [4.35, 1.66, 1.72], [7.56, 12.09, 12.44]], "S": [[9.17, 10.57, 12.32], [11.65, 1.71, 3.41], [2.18, 11.8, 13.11], [3.73, 9.78, 1.49], [12.26, 9.09, 2.85], [10.31, 3.38, 6.42], [3.77, 13.55, 4.25], [9.42, 11.04, 1.53], [5.71, 4.62, 12.87], [8.4, 14.15, 12.74], [3.4, 8.28, 12.51], [11.53, 8.74, 10.59], [0.47, 7.41, 4.57], [1.0, 4.23, 10.55], [1.62, 2.17, 7.91], [6.36, 1.62, 0.73], [6.85, 12.45, 10.33], [5.81, 12.01, 13.84], [10.57, 7.93, 0.02], [7.25, 1.73, 7.41], [12.83, 11.75, 13.03], [0.59, 9.06, 0.54], [10.86, 9.29, 8.74], [8.49, 6.9, 11.6], [2.81, 2.5, 0.31], [13.94, 3.23, 13.63], [12.98, 0.83, 6.34], [13.2, 10.29, 6.2], [6.56, 4.58, 9.36], [13.78, 4.15, 5.39], [6.55, 5.13, 2.03], [2.87, 4.97, 5.99], [7.5, 7.76, 8.08], [0.48, 10.74, 1.75], [10.19, 5.58, 9.04], [5.72, 1.59, 10.88]], "Se": [[9.07, 3.08, 11.94], [11.43, 0.68, 13.12], [9.57, 10.55, 5.35], [3.8, 10.93, 10.16], [12.42, 2.53, 9.89], [6.8, 5.01, 5.61], [4.2, 13.6, 7.63], [12.04, 5.73, 12.53], [0.37, 0.06, 0.86], [14.16, 7.3, 8.51], [0.73, 12.7, 8.11], [3.03, 4.67, 0.57], [8.62, 7.64, 3.26], [3.75, 13.62, 2.09], [3.78, 6.95, 9.38], [11.82, 5.52, 2.53], [12.49, 12.48, 3.43], [0.38, 8.73, 10.32], [1.73, 0.18, 4.75], [1.32, 5.21, 2.06], [11.3, 6.97, 5.98], [9.54, 13.82, 5.76], [4.13, 7.43, 3.88], [2.94, 10.04, 6.42], [9.11, 4.01, 14.13], [11.85, 12.76, 9.78], [9.09, 1.21, 9.25], [5.24, 9.85, 6.77], [8.04, 2.01, 3.62], [6.28, 10.76, 3.31], [4.19, 2.79, 3.78], [6.88, 8.43, 0.09], [0.93, 0.37, 11.4]]}}, "density": {"method": "The volume that VASP's r²SCAN+rVV10 gave after the learned potential's quench.", "known_error": "It was about 4% under the measured density in 32 chalcogenide glasses and films.", "g_per_cm3": 3.42}, "thermal_conductivity": {"method": "Calculated by the harmonic theory of Allen and Feldman, in r²SCAN+rVV10 without spin, by our plane-wave PAW DFT code. That relaxed the cell's atoms again at its volume, to 0.003 eV/Å, and found its force constants by perturbation theory, at 300 eV and Γ. They were interpolated to 4×4×4 wavevectors, with the long-ranged forces of the Born charges. A mode's diffusivity sums its couplings to the others by the heat flux, and we gave that sum's delta function a Gaussian's standard deviation of 0.52 meV, which is four spacings of the lower half of the modes. The modes have Bose–Einstein statistics, and the structure is frozen at every temperature. Anharmonicity, the long free paths of sound waves, any electrons' heat and a film's interfaces are left out.", "known_error": "It usually reads low, and it failed its check on changes. For about 35 chalcogenide glasses and films at room temperature, it gave a median of about 0.75 of the measured value, and 0.6 to 1.15 for eight in ten. Most bulk selenides read about 0.7, as did Ge₂Sb₂Te₅, the best-measured film, while one laboratory's films and two Te-rich glasses mostly read high. It followed the changes among bulk Ge–Ga–Se glasses, but among like tellurides it did worse than assuming none. Other temperatures are unchecked, and many such glasses soften or crystallise below 600 K.", "at_300_k_w_per_m_k": 0.159, "along_x_y_and_z_at_300_k_w_per_m_k": [0.165, 0.162, 0.15], "by_temperature_w_per_m_k": {"100 K": 0.136, "150 K": 0.148, "200 K": 0.154, "250 K": 0.157, "300 K": 0.159, "400 K": 0.161, "500 K": 0.162, "600 K": 0.163}}, "dielectric_response": {"method": "Perturbation theory in r²SCAN+rVV10 by our DFT code, on one shifted k-point, with the ions' part from the harmonic modes at Γ. One soft mode can dominate that part in a cell.", "known_error": "These weren't checked against measurements, and defect levels in a quenched cell's gap can inflate them. In 99 chalcogenide cells the electronic constant was a median 6% above that of a method in VASP, and the static one 9%.", "electronic_dielectric_constant": 5.24, "static_dielectric_constant": 8.37, "mean_born_charges_e": {"Ge": 2.41, "S": -1.32, "Se": -0.83}}, "run_times": ["r²SCAN+rVV10 relaxation, perturbation theory with a field and Allen–Feldman sums in our DFT code (100 atoms): 765 s on 16 vCPUs (AMD EPYC)."]}